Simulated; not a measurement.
{"formula": "NaGa(NH2)4", "space_group": "P2_1/c", "property": "effective masses", "method": {"name": "r²SCAN+rVV10 without spin–orbit coupling or phonons, as the bare bands' conductivity masses, averaged over each edge's carriers at 300 K", "program": "The DFT code and BoltzTraP2 26.3.1", "known_error": "We have no test on bands as narrow as its holes', whose masses depend strongly on the functional, and whose real carriers often hop as small polarons, while in our tests the electrons' masses of 12 semiconductors were 8% off HSE06's."}, "notes": ["The layers lie in the ab plane.", "A carrier's mass is the harmonic mean over directions.", "The distance to the next band is the least at one k-point, among the states within 0.1 eV of the edge.", "Coordinates of k are in the reciprocal axes of the conventional cell.", "The remaining notes are on the crystal's structure and ground state.", "The gap in r²SCAN+rVV10 is typically 20 to 30% too narrow, by our tests."], "caution": "The crystal's structure or ground state is in some doubt; see the notes after the results.", "structure": {"cell": {"a": 7.211, "b": 5.69, "c": 13.078, "beta": 94.91}, "sites": [["Na", "4e", 0.1888, 0.3241, 0.1725], ["Ga", "4e", 0.2776, 0.6597, 0.3568], ["N", "4e", 0.0834, 0.7581, 0.4402], ["N", "4e", 0.2294, 0.7456, 0.2154], ["N", "4e", 0.2508, 0.177, 0.8555], ["N", "4e", 0.5266, 0.7521, 0.403], ["H", "4e", 0.1117, 0.5757, 0.9657], ["H", "4e", 0.0967, 0.6602, 0.5056], ["H", "4e", 0.191, 0.2366, 0.918], ["H", "4e", 0.0984, 0.6931, 0.6962], ["H", "4e", 0.3181, 0.8692, 0.1918], ["H", "4e", 0.3718, 0.2681, 0.8535], ["H", "4e", 0.53, 0.5729, 0.92], ["H", "4e", 0.4361, 0.1734, 0.0283]], "relaxed_in": "r²SCAN+rVV10", "starting_structure": "a calculated one from the Materials Project"}, "values": {"electron_mass_mₑ": 0.44, "electron_masses_by_direction_mₑ": {"at 2° from the normal to the bc plane": 0.43, "at 2° from c": 0.44, "along b": 0.47}, "electron_mass_within_layers_mₑ": 0.45, "electron_density_of_states_mass_mₑ": 0.44, "effective_density_of_conduction_states_at_300_K_per_cm3": 7.3e+18, "conduction_bottom_at": "Γ", "distance_to_the_next_conduction_band_eV": 0.88, "hole_mass_mₑ": 8.8, "hole_masses_by_direction_mₑ": {"along b": 5.7, "at 11° from a": 8.6, "at 11° from the normal to the ab plane": 21}, "hole_mass_within_layers_mₑ": 6.9, "hole_density_of_states_mass_mₑ": 9.2, "effective_density_of_valence_states_at_300_K_per_cm3": 7e+20, "valence_top_at": "near k = (0.12, 0.02, −0.43)", "distance_to_the_next_valence_band_eV": 0.0}, "ground_state": {"method": "r²SCAN+rVV10", "program": "dft", "energy_above_hull_meV_per_atom": 1, "magnetic_order": "none"}, "notes_on_the_results": {"notes": ["The remaining notes are on the crystal's structure and ground state.", "The crystal's relaxation moved far from the starting structure."]}, "run_times": {"this_property": ["r²SCAN+rVV10 single point with band energies, 7 runs (56 atoms, 24 k-points): from 8 s (bands at 1 k-point) to 59 s (bands at 320 k-points) on 16 vCPUs (AMD EPYC), summing to 3.4 min.", "BoltzTraP2, band interpolation and Boltzmann transport (56 atoms, 12 bands, 353 irreducible k-points): 16 s on 4 vCPUs (Intel Xeon).", "Together these used 56 vCPU-minutes."]}}